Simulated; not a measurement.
{"formula": "Mg3Al2Si3O12", "space_group": "Ia-3d", "property": "the phonon spectrum, its stability, and the vibrational entropy and zero-point energy", "method": {"name": "harmonic phonons, starting from the crystal as relaxed in r²SCAN", "program": "dft", "settings": {"functional": "PBEsol"}, "run_in": "PBEsol", "as_run": ["The crystal was first relaxed again in that method, from 9.38 to 9.43 Å³ per atom.", "The LO–TO splitting is from Born charges and ε∞ found by perturbation theory with PBEsol."], "by_quantity": ["standard entropy: PBEsol, harmonic, at 298 K, on the crystal relaxed again in that", "heat capacity: PBEsol, harmonic, at constant volume, at 298 K, on the crystal relaxed again in that", "highest phonon at Γ without LO–TO splitting: PBEsol, harmonic, on the crystal relaxed again in that"], "in_general": "Force constants come from frozen waves, after relaxing the crystal again if the functional is another, and the LO–TO splitting from Born charges. Anharmonicity is left out, so a structure that heat keeps stable can have imaginary modes. Soft modes depend strongly on the cell, and therefore on the functional. Nine in ten simple crystals' entropies lie within 6% of measured ones (76 tests; CRC Handbook; Robie and Hemingway, 1995). The DFT code gives the forces and Born charges. Our own scripts find the force constants and frequencies at the calculated wavevectors. phonopy interpolates between them, and the scripts sum over its modes."}, "notes": ["Harmonic phonons with PBEsol, by frozen waves at 2 distinct wavevectors, interpolated by phonopy from a superlattice that is at least 11 Å across. The crystal was first relaxed again in that method, from 9.38 to 9.43 Å³ per atom. The LO–TO splitting is from Born charges and ε∞ found by perturbation theory with PBEsol.", "Dispersion: the lowest and highest modes' frequencies in cm⁻¹ along three lines from Γ, in the reciprocal axes of the conventional cell, up to the wave that doubles the primitive cell. A point with * is interpolated. At ζ = 0 the modes have the field of a long wave along that line."], "structure": {"cell": {"a": 11.449}, "sites": [["Mg", "24c", 0.125, 0, 0.25], ["Al", "16a", 0, 0, 0], ["Si", "24d", 0.375, 0, 0.25], ["O", "96h", 0.033, 0.5506, 0.3467]], "relaxed_in": "r²SCAN", "starting_structure": "a measured one from the Crystallography Open Database"}, "values": {"has_no_imaginary_phonon_by_PBEsol": true, "lowest_optical_phonon_at_Γ_(negative_if_imaginary)_by_PBEsol_in_cm⁻¹": 124, "highest_phonon_at_Γ_without_the_LO_shift_by_PBEsol_in_cm⁻¹": 1038, "lowest_phonon_among_the_waves_that_double_the_cell_(negative_if_imaginary)_by_PBEsol_in_cm⁻¹": 117, "most_imaginary_phonon_(negative_or_0_if_there_is_none)_by_PBEsol_in_cm⁻¹": 0, "top_of_the_phonon_spectrum_by_PBEsol_in_cm⁻¹": 1039, "mean_phonon_frequency_by_PBEsol_in_cm⁻¹": 468, "ratio_of_the_lowest_phonon_gap's_upper_edge_to_its_lower_(1_if_there_is_no_gap)_by_PBEsol": 1.21, "zero-point_energy_by_PBEsol_in_meV_per_atom": 87.1, "vibrational_entropy_at_298_K_by_PBEsol_in_J/(K·mol_of_atoms)": 14.0, "harmonic_heat_capacity_at_298_K_by_PBEsol_in_J/(K·mol_of_atoms)": 16.6}, "notes_on_the_results": {"notes": ["Structure in PBEsol: {\"group\": \"Ia-3d\", \"cell\": {\"a\": 11.468}, \"sites\": [[\"Mg\", \"24c\", 0.125, 0, 0.25], [\"Al\", \"16a\", 0, 0, 0], [\"Si\", \"24d\", 0.375, 0, 0.25], [\"O\", \"96h\", 0.0326, 0.5512, 0.3468]]} Neighbours: Mg has 8 O (4 at 2.20 and 4 at 2.33 Å). Al has 6 O at 1.89 Å [AlO₆ octahedron]. Si has 4 O at 1.64 Å [SiO₄ tetrahedron, angles 100 to 115°]. O has 1 Si at 1.64 Å, 1 Al at 1.89 Å (Si–O–Al 130°) and 2 Mg at 2.20 and 2.33 Å. The shortest Mg–Si distance is 2.87 Å, Mg–Al 3.21 Å, Al–Si 3.21 Å, Mg–Mg 3.51 Å and Si–Si 3.51 Å.", "Stability: no mode is imaginary at the wavevectors that were calculated, and the interpolation finds none between them, though it can miss a weak instability to a uniform strain.", "At Γ the optical modes are at 124 (×3), 129 (×3), 134 (×3), 134 (×3), 137, 163 (×3), 169 (×3), 172 (×3), 189 (×3), 196 (×3), 202 (×2), 203 (×3), 203 (×2), 204 (×3), 211 (×3), 215 (×3), 229, 251 (×3), 255 (×3), 261 (×3), 273 (×3), 279 (×3), 279 (×3), 292 (×2), 302, 303, 304 (×2), 305, 309 (×3), 318 (×3), 325 (×3), 327 (×3), 328 (×3), 331 (×2), 331 (×3), 332 (×3), 335 (×2), 339 (×3), 349, 361, 361 (×2), 363 (×2), 365 (×3), 366 (×3), 372 (×3), 376, 389 (×3), 405 (×3), 413 (×2), 427, 438 (×3), 440 (×3), 447, 455 (×3), 457 (×3), 470 (×3), 483 (×3), 483 (×3), 492 (×3), 492 (×2), 497 (×2), 505, 517 (×3), 525 (×3), 533 (×2), 537, 553 (×3), 559, 567 (×3), 572 (×3), 603 (×2), 615 (×3), 618 (×3), 624 (×3), 634 (×2), 646 (×3), 690, 837 (×3), 841 (×2), 851 (×3), 854 (×3), 854 (×3), 860 (×3), 883, 883 (×3), 884 (×3), 884 (×2), 890 (×3), 897, 919 (×2), 921 (×2), 930 (×3), 949 (×3), 951 (×3), 1005, 1019 and 1038 (×3) cm⁻¹. That is without the field of a longitudinal wave, which raises no mode above the highest. The whole spectrum's top is 1039 cm⁻¹.", "On the zone's boundary, where a wave doubles the cell, the lowest mode at each point is 117 cm⁻¹ at H. The softest has 77% of its kinetic energy on O and 12% on Si. O moves furthest.", "Branches, with each element's share of their kinetic energy: 192 from 0 to 690 cm⁻¹ (58% O, 19% Mg, 12% Al, 11% Si); 48 from 837 to 1039 cm⁻¹ (69% O, 29% Si). The gap between them is 147 cm⁻¹ wide, and the frequency of its upper edge is 1.21 times that of its lower edge.", "The mean frequency is 468 cm⁻¹. By element it is 236 for Mg, 429 for Al, 578 for Si and 505 for O. At 298 K the root-mean-square displacement along one axis is 0.097 Å for Mg, 0.060 Å for Al, 0.057 Å for Si and 0.073 Å for O.", "The zero-point energy is 87.1 meV per atom, and the vibrational free energy, with it, is 70 meV per atom at 298 K, 3 at 600 K and −138 at 1000 K. At 298 K the entropy is 14.0 and the heat capacity at constant volume 16.6 J/(K·mol of atoms), which is 67% of 3R. These leave out anharmonicity and thermal expansion.", "Along (ζ, 0, 0), ζ = 0: 0 (×3), 124 (×3), 129 (×2), 134, 134 (×2), 134 (×3), 137, 144, 163 (×3), 169 (×3), 172 (×3), 189 (×2), 196 (×3), 202 (×2), 203 (×3), …, 951 (×2), 1005, 1019, 1027, 1038 (×3); ζ = 1/2*: 70 (×2), 115, 118, 121 (×2), 123, 129 (×2), 133 (×2), 135, 139, 139 (×2), 143 (×2), 157 (×2), 158, 159, 165, …, 1010, 1015, 1025, 1031 (×2), 1033; ζ = 1: 117 (×2), 122 (×4), 129 (×6), 130 (×2), 147 (×6), 154 (×4), 184 (×4), 204 (×6), 214 (×6), 241 (×6), 245 (×6), 252 (×2), 270 (×2), 273 (×4), 273 (×6), …, 894 (×6), 924 (×2), 953 (×6), 987 (×2), 1019 (×6).", "Along (ζ, ζ, 0), ζ = 0: as above; ζ = 1/4*: 50, 55, 87, 115, 123, 125, 126, 132, 132, 134, 134 (×2), 136, 138, 143, 148, …, 1017, 1022, 1032, 1038, 1039; ζ = 1/2*: 91 (×2), 105 (×2), 120 (×2), 127 (×2), 130 (×2), 137 (×2), 139 (×2), 146 (×2), 147 (×2), 160 (×2), 161 (×2), 176 (×2), 177 (×2), 180 (×2), 183 (×2), …, 958 (×2), 969 (×2), 1015 (×2), 1019 (×2), 1038 (×2).", "Along (ζ, ζ, ζ), ζ = 0: as above; ζ = 1/2*: 109 (×4), 123 (×4), 128 (×4), 138 (×4), 152 (×4), 171 (×4), 181 (×4), 187 (×4), 205 (×4), 220 (×4), 227 (×4), 234 (×4), 252 (×4), 262 (×4), 263 (×4), …, 917 (×4), 923 (×4), 945 (×4), 993 (×4), 1032 (×4); ζ = 1: 117 (×2), 122 (×4), 129 (×6), 130 (×2), 147 (×6), 154 (×4), 184 (×4), 204 (×6), 214 (×6), 241 (×6), 245 (×6), 252 (×2), 270 (×2), 273 (×4), 273 (×6), …, 894 (×6), 924 (×2), 953 (×6), 987 (×2), 1019 (×6)."]}, "run_times": {"this_calculation": ["PBEsol single point, 2 runs (80 atoms): 12 s (3×3×3 k-mesh) and 16 s (16 k-points) on 4 vCPUs (AMD EPYC).", "PBEsol single point, 19 runs: from 8 s (80 atoms, 4×4×4 k-mesh) to 57 s (160 atoms, 2×2×2 k-mesh) on 16 vCPUs, summing to 6.7 min.", "PBEsol relaxation (80 atoms, 3×3×3 k-mesh, 5 steps): 11 s on 16 vCPUs (Intel Xeon).", "PBEsol single point with band energies, 3 runs (80 atoms, 3×3×3 k-mesh): from 12 s (bands at 11 k-points) to 15 s (bands at 22 k-points) on 16 vCPUs, summing to 41 s.", "PBEsol DFPT permittivity and Born charges with their ground state (80 atoms, 3×3×3 k-mesh, 3×3×3 k-mesh for the density and further k-points of its own for the field's response): 30 s on 16 vCPUs (AMD EPYC).", "phonopy, phonon spectrum and thermal properties from given force constants (80 atoms): 12 s on 4 vCPUs (AMD EPYC).", "phonopy, phonon dispersion from given force constants (80 atoms): 3 s on 4 vCPUs (AMD EPYC).", "Together these used 2.2 vCPU-hours."]}}